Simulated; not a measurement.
{"material": "amorphous Ga₂Ti₂O₇ on monolayer MoSe₂", "family": "amorphous insulators on monolayer channels", "design": {"channel": "MoSe2", "host": "Ga", "guest": "Ti", "share": 0.5, "nitrogen": 0}, "what": "one periodic stack of amorphous Ga₂Ti₂O₇ and monolayer MoSe₂, with two interfaces", "formula": "Ga24Mo12Ti24H8O88Se24", "method": "A stack is periodic, with one perfect trigonal prismatic sheet of 12 formula units between the two faces of a film of the insulator. The film was melted and quenched alone by the learned potential PET-MAD, with every mass set to 25 u, and four hydrogens on each face, which extra anions balance (two H₂O in an oxide). Restraints kept it within 21 Å, the anions apart, and each hydrogen on an anion near its face. That potential, with D3's dispersion, laid the sheet on the film and set the stack's height. Then r²SCAN+rVV10 relaxed its atoms for up to about eight steps at Γ, and r²SCAN at one other k-point lined up the sheet and the film's middle by the potentials at their atoms. The insulator's edges are medians over 6 cells of the glass alone, which PET-MAD quenched and r²SCAN relaxed. They are from PBE0 with 1/ε∞ of exact exchange, in one snapshot of PET-MAD's zero-point and 300 K vibrations. The sheet is cut from the 2H crystal, as r²SCAN+rVV10 relaxes that. Its edges are the free sheet's in HSE06, each moved as spin–orbit coupling moves r²SCAN's. The code is our DFT code, but for the crystal, the spin–orbit shifts and the glass's ε∞, which are VASP's.", "check_against_measurements": {"summary": "This method failed its check, against 20 barriers for holes by photoemission on MoS₂ and WS₂ of one or more layers. A change of insulator was 1.31 eV off (root mean square), where 0.5 was allowed and predicting no change gives 1.28. The values were 1.0 eV off, and the worst, one each of TiO₂ and ZnO, 2.5 eV. Three changes of channel on silica were 0.95 eV off, against 0.57. Six conduction edges by internal photoemission were from 0.4 eV too low to 1.4 eV too high. These figures are from before hydrogen was tethered to the anions in the melt. The channel's gap, which the barrier for electrons subtracts, is unchecked, as are the density, the permittivity and the bonds.", "properties": {}}, "caveats": ["The barriers rest on the dipoles of the film's faces, which the potential and the assumed amount of hydrogen set, and the standard errors leave that out. The potential feels no long-range field, and nothing keeps a film unpolarised. So a stack's barriers are for the film's middle, between faces whose own can differ by 2 eV. An insulator that is grown on a sheet may meet it quite differently, and its screening of the sheet's gap isn't included.", "A stack has a gap if r²SCAN gives it over 0.3 eV at its one k-point. The others are averaged in, and the mean is unsound if they are the majority.", "By our own rule, a cell is partly crystallised if its cations' strongest Bragg peak is over half a perfect crystal's. Glassy ones have 0.15 to 0.4 of it, and some lie between.", "The hybrid's gaps of these glasses can miss those of real films by about 2 eV either way. Silica's is 9.9 eV against a measured 8.9 (Afanas'ev and Stesmans, 2000).", "The quick quench leaves defects in some films, such as molecules of water, or silicon with under four anions."], "this_stack": {"electron_barrier_ev": 0.394, "hole_barrier_ev": 3.169, "r2scan_gap_at_one_k_point_ev": 1.067}, "mean_of_all_stacks": {"electron_barrier_ev": 0.623, "hole_barrier_ev": 2.94, "percent_with_a_gap": 100.0}, "partly_crystallised": false, "strongest_bragg_peak_of_the_cations": 0.209, "closest_pair_across_without_hydrogen": {"atoms": "Se–O", "angstrom": 3.02}, "hydrogens_on_no_anion": 0, "oxygens_with_two_or_more_hydrogens": 1, "quench_ps": 14.7, "structure_from_learned_potential": {"lattice_angstrom": [[11.46, 0.0, 0.0], [-5.73, 9.924, 0.0], [0.0, 0.0, 24.808]], "sites_fractional": [["Mo", 0.1728, 0.6446, 0.0672], ["Se", 0.8401, 0.312, 0.9997], ["Se", 0.8391, 0.3117, 0.1331], ["Mo", 0.3392, 0.9779, 0.0666], ["Se", 0.0071, 0.6449, 0.9997], ["Se", 0.0058, 0.6452, 0.1333], ["Mo", 0.1724, 0.1457, 0.0659], ["Se", 0.8402, 0.8115, 0.9986], ["Se", 0.8386, 0.8114, 0.1327], ["Mo", 0.3394, 0.4782, 0.066], ["Se", 0.0065, 0.146, 0.9992], ["Se", 0.0056, 0.1446, 0.1329], ["Mo", 0.5061, 0.8104, 0.0665], ["Se", 0.1721, 0.4787, 0.9999], ["Se", 0.1732, 0.478, 0.1332], ["Mo", 0.5057, 0.3115, 0.0659], ["Se", 0.1728, 0.978, 0.9998], ["Se", 0.1716, 0.9789, 0.1319], ["Mo", 0.673, 0.6454, 0.0657], ["Se", 0.3393, 0.3114, 0.999], ["Se", 0.3391, 0.3119, 0.1327], ["Mo", 0.8407, 0.9779, 0.0656], ["Se", 0.5062, 0.6452, 0.9989], ["Se", 0.5058, 0.644, 0.1326], ["Mo", 0.673, 0.146, 0.0663], ["Se", 0.3386, 0.8102, 0.0009], ["Se", 0.3406, 0.812, 0.1338], ["Mo", 0.8402, 0.4786, 0.0663], ["Se", 0.5052, 0.1441, 0.0], ["Se", 0.506, 0.1457, 0.1329], ["Mo", 0.0051, 0.8109, 0.066], ["Se", 0.6735, 0.4782, 0.9993], ["Se", 0.6725, 0.4786, 0.1326], ["Mo", 0.0062, 0.3117, 0.0666], ["Se", 0.6735, 0.9787, 0.0001], ["Se", 0.6738, 0.9785, 0.1316], ["O", 0.5603, 0.2991, 0.7944], ["Ga", 0.0281, 0.7829, 0.6003], ["Ti", 0.7512, 0.8711, 0.3588], ["O", 0.3033, 0.7766, 0.8175], ["O", 0.955, 0.669, 0.5437], ["Ga", 0.2824, 0.317, 0.468], ["Ga", 0.5238, 0.2741, 0.5343], ["O", 0.9859, 0.2497, 0.7014], ["Ga", 0.2548, 0.5826, 0.4699], ["O", 0.9253, 0.7504, 0.6604], ["O", 0.7929, 0.5555, 0.4578], ["O", 0.9445, 0.4826, 0.6719], ["O", 0.5136, 0.9835, 0.6239], ["O", 0.4892, 0.1028, 0.316], ["O", 0.9143, 0.4272, 0.4204], ["O", 0.4167, 0.8345, 0.3081], ["Ti", 0.7892, 0.2825, 0.462], ["O", 0.5865, 0.4154, 0.3576], ["O", 0.5956, 0.5852, 0.4573], ["Ti", 0.1282, 0.5898, 0.648], ["Ti", 0.1247, 0.195, 0.7076], ["Ti", 0.8531, 0.125, 0.7551], ["O", 0.5838, 0.6818, 0.605], ["Ti", 0.5764, 0.5697, 0.5417], ["O", 0.7491, 0.7416, 0.5322], ["O", 0.9197, 0.0307, 0.3758], ["Ga", 0.9257, 0.4738, 0.3474], ["O", 0.0776, 0.9271, 0.3523], ["O", 0.4432, 0.6804, 0.4826], ["O", 0.6981, 0.266, 0.6251], ["O", 0.8103, 0.7439, 0.3856], ["O", 0.6342, 0.4584, 0.5538], ["O", 0.7861, 0.9458, 0.7378], ["O", 0.0603, 0.7065, 0.4342], ["O", 0.2923, 0.6384, 0.3971], ["O", 0.0844, 0.4898, 0.3271], ["O", 0.2811, 0.16, 0.3352], ["Ga", 0.8007, 0.7302, 0.4626], ["Ga", 0.6146, 0.436, 0.4318], ["Ga", 0.0602, 0.4155, 0.5397], ["O", 0.5522, 0.9608, 0.8819], ["O", 0.6622, 0.9518, 0.5449], ["O", 0.6456, 0.2714, 0.4203], ["O", 0.39, 0.8697, 0.5259], ["O", 0.7236, 0.7002, 0.7338], ["Ti", 0.9184, 0.7709, 0.3286], ["O", 0.1329, 0.5946, 0.5118], ["Ga", 0.4682, 0.7057, 0.2924], ["Ti", 0.9575, 0.5774, 0.4875], ["O", 0.32, 0.4081, 0.6672], ["O", 0.1756, 0.7684, 0.6215], ["O", 0.6223, 0.1872, 0.5198], ["O", 0.8351, 0.156, 0.4526], ["O", 0.527, 0.8966, 0.7341], ["Ti", 0.8957, 0.0356, 0.4533], ["O", 0.2461, 0.4807, 0.7843], ["O", 0.0603, 0.021, 0.6998], ["Ga", 0.6348, 0.1965, 0.83], ["O", 0.1245, 0.1994, 0.6277], ["Ti", 0.1139, 0.1297, 0.3628], ["O", 0.0947, 0.9557, 0.5792], ["O", 0.4653, 0.047, 0.8062], ["Ti", 0.8944, 0.8524, 0.7032], ["O", 0.3323, 0.4408, 0.4079], ["Ti", 0.6129, 0.2759, 0.3477], ["O", 0.979, 0.8956, 0.4617], ["Ga", 0.5622, 0.0434, 0.6946], ["O", 0.6731, 0.2777, 0.8945], ["O", 0.0697, 0.4165, 0.6119], ["O", 0.3379, 0.5348, 0.2911], ["Ga", 0.0581, 0.0102, 0.8099], ["O", 0.5854, 0.8286, 0.244], ["O", 0.9743, 0.8403, 0.7731], ["Ti", 0.8814, 0.3087, 0.6551], ["O", 0.2316, 0.9363, 0.2559], ["O", 0.658, 0.1087, 0.2308], ["Ga", 0.9568, 0.099, 0.5986], ["O", 0.4324, 0.2407, 0.6015], ["Ga", 0.6656, 0.1127, 0.579], ["Ti", 0.2961, 0.018, 0.3196], ["O", 0.8462, 0.9359, 0.6319], ["Ti", 0.3649, 0.4635, 0.7445], ["O", 0.2136, 0.6294, 0.7075], ["Ga", 0.3007, 0.2994, 0.5999], ["O", 0.0347, 0.5935, 0.7897], ["O", 0.5131, 0.923, 0.425], ["Ti", 0.4017, 0.1705, 0.768], ["O", 0.3008, 0.2562, 0.7439], ["O", 0.4667, 0.1374, 0.7029], ["O", 0.9983, 0.9962, 0.8784], ["O", 0.7856, 0.5635, 0.8148], ["O", 0.2397, 0.2116, 0.5317], ["O", 0.7721, 0.3274, 0.3182], ["O", 0.275, 0.9069, 0.379], ["O", 0.7366, 0.8807, 0.4422], ["O", 0.9612, 0.0642, 0.5248], ["O", 0.3141, 0.6567, 0.61], ["O", 0.569, 0.779, 0.8143], ["O", 0.505, 0.5016, 0.7886], ["O", 0.4573, 0.3179, 0.4725], ["O", 0.8904, 0.3903, 0.52], ["O", 0.7459, 0.1611, 0.7033], ["O", 0.7617, 0.1515, 0.808], ["Ga", 0.5648, 0.2906, 0.6545], ["O", 0.3468, 0.9618, 0.907], ["Ti", 0.5239, 0.8709, 0.4909], ["O", 0.0269, 0.142, 0.7787], ["O", 0.3969, 0.4691, 0.5663], ["Ga", 0.413, 0.5836, 0.6351], ["O", 0.9255, 0.6233, 0.3196], ["Ti", 0.2155, 0.4603, 0.3443], ["Ga", 0.5677, 0.9935, 0.2842], ["Ti", 0.119, 0.0311, 0.5164], ["O", 0.0805, 0.792, 0.8648], ["O", 0.6995, 0.0061, 0.3343], ["O", 0.2391, 0.0453, 0.809], ["Ga", 0.2002, 0.6129, 0.7806], ["Ti", 0.6569, 0.5168, 0.7617], ["Ga", 0.7194, 0.845, 0.5812], ["Ga", 0.3543, 0.8322, 0.5973], ["Ga", 0.3726, 0.8217, 0.3808], ["Ga", 0.4892, 0.8889, 0.8088], ["O", 0.5636, 0.7243, 0.3576], ["Ti", 0.6124, 0.7806, 0.7472], ["O", 0.1757, 0.3998, 0.491], ["O", 0.8173, 0.8378, 0.2955], ["Ti", 0.1271, 0.8796, 0.4261], ["Ga", 0.4784, 0.613, 0.4158], ["O", 0.8533, 0.1824, 0.5949], ["O", 0.1227, 0.2749, 0.3342], ["O", 0.1367, 0.1576, 0.4348], ["O", 0.6202, 0.4343, 0.6972], ["Ti", 0.2595, 0.9083, 0.8486], ["O", 0.4648, 0.6369, 0.7095], ["O", 0.2292, 0.981, 0.4801], ["Ti", 0.9634, 0.6894, 0.8117], ["H", 0.2147, 0.9631, 0.221], ["H", 0.6971, 0.1987, 0.2455], ["H", 0.6749, 0.8393, 0.2439], ["H", 0.7761, 0.0961, 0.3361], ["H", 0.4667, 0.9623, 0.8996], ["H", 0.6685, 0.3588, 0.8901], ["H", 0.9656, 0.0585, 0.882], ["H", 0.5815, 0.9096, 0.9031]]}, "structure_after_r2scan": {"lattice_angstrom": [[11.46, 0.0, 0.0], [-5.73, 9.924, 0.0], [0.0, 0.0, 24.808]], "sites_fractional": [["Mo", 0.1789, 0.6325, 0.0674], ["Se", 0.8464, 0.2995, 0.9995], ["Se", 0.8449, 0.2991, 0.1339], ["Mo", 0.3462, 0.9656, 0.0667], ["Se", 0.0128, 0.6322, 0.9997], ["Se", 0.0117, 0.632, 0.1341], ["Mo", 0.1789, 0.1338, 0.0664], ["Se", 0.8455, 0.798, 0.9991], ["Se", 0.8452, 0.7991, 0.1339], ["Mo", 0.3455, 0.4655, 0.0669], ["Se", 0.0128, 0.134, 0.9995], ["Se", 0.012, 0.1321, 0.1337], ["Mo", 0.512, 0.7979, 0.067], ["Se", 0.1785, 0.466, 0.0002], ["Se", 0.1789, 0.4656, 0.1342], ["Mo", 0.5115, 0.2988, 0.0664], ["Se", 0.1781, 0.9654, 0.0], ["Se", 0.1782, 0.9662, 0.1321], ["Mo", 0.6789, 0.6328, 0.0668], ["Se", 0.3454, 0.2996, 0.9992], ["Se", 0.3456, 0.299, 0.1338], ["Mo", 0.8472, 0.9654, 0.0661], ["Se", 0.5119, 0.6319, 0.9997], ["Se", 0.512, 0.6318, 0.134], ["Mo", 0.6792, 0.1338, 0.0665], ["Se", 0.3452, 0.7977, 0.0004], ["Se", 0.3466, 0.7996, 0.1344], ["Mo", 0.8462, 0.4656, 0.0666], ["Se", 0.5117, 0.1324, 0.9998], ["Se", 0.512, 0.1331, 0.1334], ["Mo", 0.0106, 0.7976, 0.0666], ["Se", 0.6793, 0.4664, 0.9999], ["Se", 0.6787, 0.4652, 0.1335], ["Mo", 0.0117, 0.2992, 0.0671], ["Se", 0.6793, 0.9653, 0.0001], ["Se", 0.6808, 0.9668, 0.1321], ["O", 0.5556, 0.3027, 0.7944], ["Ga", 0.0242, 0.785, 0.6005], ["Ti", 0.7501, 0.8742, 0.3579], ["O", 0.3029, 0.7803, 0.816], ["O", 0.9515, 0.673, 0.5434], ["Ga", 0.2796, 0.3212, 0.4689], ["Ga", 0.5212, 0.2769, 0.5336], ["O", 0.9827, 0.2518, 0.7016], ["Ga", 0.2532, 0.5889, 0.4716], ["O", 0.9208, 0.7501, 0.6602], ["O", 0.7914, 0.5613, 0.4568], ["O", 0.9434, 0.4858, 0.671], ["O", 0.5092, 0.9871, 0.6238], ["O", 0.4894, 0.1053, 0.3157], ["O", 0.9115, 0.4299, 0.4222], ["O", 0.4161, 0.8376, 0.3083], ["Ti", 0.7847, 0.2843, 0.4633], ["O", 0.5846, 0.4184, 0.3575], ["O", 0.5929, 0.5894, 0.4564], ["Ti", 0.1249, 0.5915, 0.6473], ["Ti", 0.1198, 0.1928, 0.7084], ["Ti", 0.8488, 0.1266, 0.7544], ["O", 0.5827, 0.6837, 0.6042], ["Ti", 0.5753, 0.5714, 0.5407], ["O", 0.7464, 0.7446, 0.5315], ["O", 0.919, 0.0344, 0.3756], ["Ga", 0.9252, 0.4775, 0.3493], ["O", 0.0748, 0.929, 0.3535], ["O", 0.4418, 0.6854, 0.4838], ["O", 0.6977, 0.2698, 0.6249], ["O", 0.8109, 0.7481, 0.3846], ["O", 0.6348, 0.4607, 0.5523], ["O", 0.7846, 0.9473, 0.737], ["O", 0.0609, 0.7084, 0.4347], ["O", 0.295, 0.6427, 0.3985], ["O", 0.0834, 0.4898, 0.3309], ["O", 0.2832, 0.1613, 0.3403], ["Ga", 0.7976, 0.7362, 0.4615], ["Ga", 0.6121, 0.4406, 0.4313], ["Ga", 0.0559, 0.4174, 0.5395], ["O", 0.5545, 0.9752, 0.8808], ["O", 0.6582, 0.9545, 0.5454], ["O", 0.6427, 0.2762, 0.4213], ["O", 0.3846, 0.8732, 0.5257], ["O", 0.7204, 0.7023, 0.7338], ["Ti", 0.9185, 0.7749, 0.3274], ["O", 0.1286, 0.597, 0.5129], ["Ga", 0.4663, 0.7082, 0.2921], ["Ti", 0.9531, 0.5803, 0.4874], ["O", 0.325, 0.4155, 0.6646], ["O", 0.1721, 0.7704, 0.6214], ["O", 0.6197, 0.1891, 0.5199], ["O", 0.8329, 0.1589, 0.4536], ["O", 0.5254, 0.9005, 0.7344], ["Ti", 0.8962, 0.0411, 0.4527], ["O", 0.2433, 0.4831, 0.7819], ["O", 0.0576, 0.0199, 0.7], ["Ga", 0.6294, 0.1975, 0.8308], ["O", 0.1228, 0.2025, 0.6286], ["Ti", 0.1138, 0.1324, 0.3634], ["O", 0.0935, 0.9582, 0.5792], ["O", 0.4609, 0.0502, 0.805], ["Ti", 0.8895, 0.8515, 0.7035], ["O", 0.3303, 0.4428, 0.4083], ["Ti", 0.6106, 0.2785, 0.3481], ["O", 0.979, 0.8977, 0.4616], ["Ga", 0.5587, 0.046, 0.6947], ["O", 0.6794, 0.2852, 0.8932], ["O", 0.0674, 0.4177, 0.6118], ["O", 0.3382, 0.5373, 0.293], ["Ga", 0.0536, 0.0103, 0.8097], ["O", 0.5832, 0.8332, 0.2447], ["O", 0.9706, 0.8409, 0.7727], ["Ti", 0.8809, 0.3107, 0.6544], ["O", 0.2261, 0.9415, 0.2575], ["O", 0.6661, 0.112, 0.2314], ["Ga", 0.9565, 0.1016, 0.5984], ["O", 0.4314, 0.2446, 0.601], ["Ga", 0.6637, 0.1154, 0.5793], ["Ti", 0.2984, 0.0213, 0.3203], ["O", 0.8441, 0.9383, 0.6315], ["Ti", 0.3637, 0.4668, 0.7427], ["O", 0.2144, 0.6336, 0.7061], ["Ga", 0.2997, 0.3038, 0.6], ["O", 0.0335, 0.5979, 0.7866], ["O", 0.513, 0.9279, 0.4255], ["Ti", 0.3982, 0.173, 0.7675], ["O", 0.298, 0.2597, 0.7422], ["O", 0.4657, 0.1421, 0.7024], ["O", 0.9913, 0.9878, 0.8775], ["O", 0.7818, 0.5641, 0.814], ["O", 0.236, 0.2144, 0.5321], ["O", 0.7717, 0.3309, 0.3208], ["O", 0.2737, 0.9072, 0.3788], ["O", 0.7381, 0.8833, 0.4418], ["O", 0.9585, 0.064, 0.5249], ["O", 0.3121, 0.6596, 0.608], ["O", 0.5675, 0.7828, 0.8143], ["O", 0.501, 0.5057, 0.7884], ["O", 0.4546, 0.3218, 0.4723], ["O", 0.8856, 0.3932, 0.5213], ["O", 0.7431, 0.1602, 0.7015], ["O", 0.7538, 0.1505, 0.8062], ["Ga", 0.564, 0.2944, 0.6539], ["O", 0.3429, 0.9626, 0.9056], ["Ti", 0.5198, 0.8747, 0.4917], ["O", 0.024, 0.1431, 0.7783], ["O", 0.3964, 0.4714, 0.5633], ["Ga", 0.4126, 0.5896, 0.6339], ["O", 0.926, 0.6265, 0.321], ["Ti", 0.2161, 0.461, 0.3456], ["Ga", 0.5691, 0.9949, 0.2827], ["Ti", 0.1175, 0.0333, 0.5162], ["O", 0.0778, 0.7916, 0.8635], ["O", 0.6981, 0.0101, 0.3352], ["O", 0.2349, 0.0466, 0.807], ["Ga", 0.1996, 0.6171, 0.7794], ["Ti", 0.6523, 0.517, 0.7622], ["Ga", 0.7177, 0.8479, 0.5806], ["Ga", 0.3509, 0.835, 0.5972], ["Ga", 0.3742, 0.8254, 0.3807], ["Ga", 0.4892, 0.8937, 0.8095], ["O", 0.5622, 0.7288, 0.358], ["Ti", 0.6098, 0.784, 0.7471], ["O", 0.1735, 0.4048, 0.4909], ["O", 0.8151, 0.8406, 0.2952], ["Ti", 0.1255, 0.8814, 0.4258], ["Ga", 0.474, 0.6177, 0.416], ["O", 0.8523, 0.1851, 0.5943], ["O", 0.1251, 0.2767, 0.3335], ["O", 0.1306, 0.1623, 0.4358], ["O", 0.6157, 0.4373, 0.6968], ["Ti", 0.2567, 0.9101, 0.8475], ["O", 0.4631, 0.6418, 0.7086], ["O", 0.2297, 0.9884, 0.4786], ["Ti", 0.9607, 0.6905, 0.8112], ["H", 0.2079, 0.9591, 0.2209], ["H", 0.7038, 0.2031, 0.2448], ["H", 0.6715, 0.8425, 0.2402], ["H", 0.7748, 0.1007, 0.3354], ["H", 0.4683, 0.9714, 0.8994], ["H", 0.6741, 0.3664, 0.8901], ["H", 0.9776, 0.0612, 0.8879], ["H", 0.6013, 0.944, 0.9042]]}, "definitions": "The barrier for holes is the channel's valence edge less the insulator's, and that for electrons is the insulator's conduction edge less the channel's. By our own rule, the glass's valence edge passes over one filled level for every 20 anions, which in oxides usually puts it 0.2 to 0.7 eV under the highest, and with nitrogen can put it further. Its conduction edge passes over up to as many empty levels that are spread over fewer than ten atoms.", "run_times": ["r²SCAN and HSE06 on the channel in our DFT code, 2 runs (3 to 12 atoms): 10 to 58 s each on 16 vCPUs (AMD EPYC).", "melt, quench and vibrations of the glass with PET-MAD, 6 runs (110 atoms): 2,395 to 4,242 s each on 4 vCPUs (AMD EPYC).", "r²SCAN relaxation of the glass in our DFT code, 6 runs (110 atoms): 220 to 949 s each on 16 vCPUs (AMD EPYC, Intel Xeon).", "levels of the glass in our DFT code, once with HSE06 and twice with dielectric-dependent PBE0, 6 runs (110 atoms): 337 to 811 s each on 16 vCPUs (AMD EPYC, Intel Xeon).", "melt and quench of the film with PET-MAD, 16 runs (144 atoms): 2,376 to 3,022 s each on 4 vCPUs (AMD EPYC).", "relaxation of the sheet on the film with PET-MAD and D3, 16 runs (180 atoms): 436 to 710 s each on 4 vCPUs (AMD EPYC).", "r²SCAN+rVV10 relaxation of the stack in our DFT code, 16 runs (180 atoms): 80 to 238 s each on 16 vCPUs (AMD EPYC, Intel Xeon)."]}